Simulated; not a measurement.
{"formula": "C13H11N3O3", "space_group": "Pc", "property": "relaxed structure and formation energy", "method": {"name": "r²SCAN+rVV10", "program": "dft", "known_error": "On molecular and organic crystals with hydrogen in our tests, none with a Hubbard U, it put 14 formation energies 0.1 eV per atom below their measured enthalpies, and made volumes 5% too small, on average. Its competing phases and elements may have used any of our builds. Put on one zero, their energies agreed within 0.13 meV per atom in nine of ten, but about one magnetic run in fifty ended in another state."}, "notes": ["The hull is built from a list of measured and predicted phases of these elements, in the same method. Most of those were relaxed by a learned potential and then loosely by DFT, which in a few left the potential's cell as it was.", "The formation energy leaves out zero-point energy, which matters with so much hydrogen, and in our tests those of compounds rich in N–H bonds lay 0.06 to 0.19 eV per atom below their measured enthalpies.", "The cohesive energy is relative to free atoms, and not to free molecules.", "An organic compound can lie far above the hull and still keep, since its bonds change only over high barriers.", "The groups are judged by their atoms' distances, and leave out bonds to metals.", "A label such as C1 counts that element's sites, in the structure's order.", "The formation energy is relative to graphite, H₂ molecules, O₂ molecules and N₂ molecules.", "Our list of phases has no other structure of this formula, so none was compared."], "caution": "Some of these results are doubtful; see the notes after them.", "structure": {"cell": {"a": 5.001, "b": 9.683, "c": 11.512, "beta": 90.5}, "sites": [["C", "2a", 0, 0.0014, 0], ["C", "2a", 0.0267, 0.4489, 0.5053], ["C", "2a", 0.0557, 0.4796, 0.1125], ["C", "2a", 0.0919, 0.1801, 0.8569], ["C", "2a", 0.1941, 0.0553, 0.0718], ["C", "2a", 0.1956, 0.3385, 0.4805], ["C", "2a", 0.2613, 0.4797, 0.689], ["C", "2a", 0.2902, 0.2323, 0.9272], ["C", "2a", 0.3448, 0.1709, 0.0359], ["C", "2a", 0.3965, 0.3009, 0.558], ["C", "2a", 0.4322, 0.3723, 0.6621], ["C", "2a", 0.8817, 0.3678, 0.1443], ["C", "2a", 0.9483, 0.0637, 0.8924], ["H", "2a", 0.049, 0.2272, 0.7736], ["H", "2a", 0.1668, 0.282, 0.4001], ["H", "2a", 0.2391, 0.0073, 0.1547], ["H", "2a", 0.285, 0.4647, 0.2704], ["H", "2a", 0.4015, 0.3218, 0.8998], ["H", "2a", 0.5262, 0.2155, 0.5361], ["H", "2a", 0.5926, 0.3432, 0.7209], ["H", "2a", 0.569, 0.176, 0.1878], ["H", "2a", 0.7385, 0.4374, 0.9607], ["H", "2a", 0.9066, 0.3217, 0.2304], ["H", "2a", 0.8876, 0.0884, 0.5262], ["O", "2a", 0.645, 0.1051, 0.3416], ["O", "2a", 0.694, 0.0699, 0.7257], ["O", "2a", 0.8396, 0.4846, 0.4265], ["N", "2a", 0.538, 0.2209, 0.108], ["N", "2a", 0.6971, 0.325, 0.0735], ["N", "2a", 0.7521, -0.0077, 0.3163]], "relaxed_in": "r²SCAN+rVV10", "before_relaxation": {"source": "a measured one from the Crystallography Open Database", "space_group": "Pc", "cell": {"a": 5.005, "b": 9.9, "c": 12.175, "beta": 92.2}, "sites": [["C", "2a", 0, 0.0024, 0], ["C", "2a", 0.0231, 0.45, 0.5068], ["C", "2a", 0.038, 0.4873, 0.1097], ["C", "2a", 0.0846, 0.1688, 0.8622], ["C", "2a", 0.1897, 0.0607, 0.068], ["C", "2a", 0.1984, 0.3466, 0.4845], ["C", "2a", 0.2322, 0.4688, 0.6876], ["C", "2a", 0.2767, 0.2272, 0.9298], ["C", "2a", 0.3342, 0.1739, 0.034], ["C", "2a", 0.3881, 0.3065, 0.5619], ["C", "2a", 0.4078, 0.3663, 0.6633], ["C", "2a", 0.8575, 0.3772, 0.1389], ["C", "2a", 0.9468, 0.0565, 0.896], ["H", "2a", 0.0467, 0.2051, 0.7929], ["H", "2a", 0.1876, 0.3039, 0.4165], ["H", "2a", 0.2239, 0.0251, 0.1378], ["H", "2a", 0.2432, 0.4908, 0.2565], ["H", "2a", 0.3691, 0.3027, 0.9061], ["H", "2a", 0.5055, 0.2373, 0.5453], ["H", "2a", 0.5376, 0.3383, 0.7151], ["H", "2a", 0.541, 0.1981, 0.1709], ["H", "2a", 0.7248, 0.4491, 0.9579], ["H", "2a", 0.8722, 0.3402, 0.2091], ["H", "2a", 0.9067, 0.073, 0.5231], ["O", "2a", 0.6489, 0.112, 0.3479], ["O", "2a", 0.6972, 0.05, 0.7337], ["O", "2a", 0.844, 0.488, 0.4259], ["N", "2a", 0.5225, 0.2283, 0.1048], ["N", "2a", 0.6813, 0.3308, 0.0706], ["N", "2a", 0.7528, 0.0053, 0.3221]]}}, "values": {"formation_energy_eV_per_atom": -0.085, "energy_above_hull_meV_per_atom": 341, "cohesive_energy_eV_per_atom": 5.05, "band_gap_eV": 1.49, "gap_is_direct": false, "least_direct_gap_eV": 1.55, "density_g_per_cm3": 1.53, "volume_Å3_per_atom": 9.29, "magnetic_order": "none", "covalent_groups_of_non_metals_per_formula_unit": {"C13H11N3O3": 1}, "dimensions_of_bonding": 0, "is_polar": true, "nearest_neighbours_Å": {"H–O": 0.99, "H–N": 1.03, "C–H": 1.08, "O–N": 1.24, "C–N": 1.29, "C–O": 1.34, "C–C": 1.37}, "neighbours": {"C1, C4, C5, C6, C7, C8, C10 and C11": "1 H at 1.08 to 1.09 Å and 2 C at 1.37 to 1.41 Å (C–C–C 119 to 121°)", "C2": "1 O at 1.34 Å and 2 C at 1.39 and 1.42 Å", "C3": "3 C (1 at 1.40, 1 at 1.42 and 1 at 1.44 Å)", "C9 and C13": "1 N at 1.36 to 1.42 Å and 2 C at 1.40 to 1.41 Å", "C12": "1 H at 1.09 Å, 1 N at 1.29 Å and 1 C at 1.44 Å (N–C–C 121°)", "H1, H2, H3, H4, H5, H6, H7, H10 and H11": "1 C at 1.08 to 1.09 Å", "H8": "1 N at 1.03 Å, facing 1 O at 1.93 Å (N–H···O 175°)", "H9": "1 O at 0.99 Å, facing 1 N at 1.71 Å (O–H···N 148°)", "O1 and O2": "1 N at 1.24 to 1.25 Å", "O3": "1 H at 0.99 Å and 1 C at 1.34 Å", "N1": "1 H at 1.03 Å, 1 N at 1.35 Å and 1 C at 1.36 Å (N–N–C 120°)", "N2": "1 C at 1.29 Å and 1 N at 1.35 Å (C–N–N 118°)", "N3": "2 O at 1.24 and 1.25 Å (121° apart) and 1 C at 1.42 Å"}, "lowest_mixture_of_other_formulas": [{"formula": "C", "share_of_atoms": 0.4}, {"formula": "NH4CH2O2N", "space_group": "Ibam", "share_of_atoms": 0.367, "formation_energy_eV_per_atom": -0.731, "structure_is_from": "the Materials Project"}, {"formula": "NH3·H2O", "space_group": "Pbca", "share_of_atoms": 0.233, "formation_energy_eV_per_atom": -0.675}], "energy_above_that_mixture_meV_per_atom": 341}, "measured": ["Measured at 298 K: a = 5.005 Å, b = 9.900 Å, c = 12.175 Å and β = 92.20° (Acta Crystallographica E, 2003; COD 2202147). The relaxed volume is 7.5% smaller. In the measured cell, the relaxed fractional coordinates put every atom but H within 0.23 Å of its measured place, and every H within 0.36 Å. A measured place of H is often rough, above all where it was found with X-rays, which hardly see H and put it too near the atom that it is bonded to."], "notes_on_the_results": {"notes": ["DFT reaches this structure both by itself and after a learned potential has taken the relaxation's first steps. No distortion of lower symmetry was looked for, except any that an order of spins or orbitals brings, so the crystal may be unstable against one.", "Its volume ends 8% smaller than in the measured structure from which it began. The calculation leaves out thermal and zero-point expansion.", "The strongest bonds, judged by their lengths, form separate C₁₃H₁₁O₃N₃ groups, and the shortest contact between those is H–O at 1.93 Å. Between atoms other than H it is O–N at 2.96 Å.", "No moments survive from a start with parallel spins.", "The band gap is indirect, from Γ to the zone-boundary point k = (0.5, 0, 0). The least direct gap lies at the zone-boundary point k = (0.5, 0, 0). Here k is in the reciprocal axes of the conventional cell.", "In our tests on crystals of molecules, so narrow a gap in r²SCAN+rVV10 was typically 25 to 40% narrower than HSE06's, which may itself be too narrow."]}, "run_times": {"relaxation_and_ground_state": ["The learned potential PET-MAD, first guess at the structure, which DFT may not use (60 atoms): 39 s on 4 vCPUs (Intel Xeon).", "r²SCAN+rVV10 single point, 2 runs (60 atoms, 16 k-points, spin-polarised): 16 to 18 s each on 16 vCPUs (AMD EPYC).", "r²SCAN+rVV10 relaxation, 3 runs (60 atoms): from 23 s (16 k-points, 13 steps) to 33 s (72 k-points, 2 steps) on 16 vCPUs, summing to 85 s.", "r²SCAN+rVV10 single point with band energies, 2 runs (60 atoms, 16 k-points): 10 s (bands at 10 k-points) and 23 s (bands at 55 k-points) on 16 vCPUs (AMD EPYC).", "Together these used 43 vCPU-minutes."]}}